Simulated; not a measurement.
{"formula": "KTlReF6", "space_group": "P-31c", "property": "magnetocrystalline anisotropy and orbital moments", "method": {"name": "r²SCAN with spin–orbit coupling", "program": "dft", "known_error": "On insulators with first-row d³ or high-spin d⁵ ions in our tests, it missed the measured anisotropy by up to 0.35 meV per magnetic atom."}, "notes": ["These values belong to the calculated collinear order, which may well not be the real one, and another order would have others.", "The anisotropy field is 2K/M, the magnetic hardness is √(K/μ₀M²), and the bound on the energy product is for a coercivity as large as that field.", "With 4d and 5d ions we have set three insulators against measurements, whose sizes are uncertain by a factor of two or three. For SrRu₂O₆ and NaOsO₃ r²SCAN gave the measured easy axis, but a smaller size, by up to about five times, or fifteen with canting left out. For (NH₄)₂ReF₆, with rubidium standing in for its ammonium, it gave about twice the size that a powder's susceptibility suggests, and the other sign.", "The finest k-mesh has 81 points, with a smearing of 0.05 eV.", "The anisotropy is for 0 K, and includes the dipolar energy.", "The remaining notes are on the crystal's structure and ground state.", "With spin–orbit coupling a gap in r²SCAN is usually too narrow, so it needn't be nearer the real one than the gap without.", "The magnetic orders were compared without spin–orbit coupling, which is strong on Re, and can change which is lowest.", "r²SCAN can choose the wrong magnetic order, or give one to a crystal that really has none."], "caution": "The crystal's structure or ground state is in some doubt; see the notes after the results.", "structure": {"cell": {"a": 6.487, "c": 9.301}, "sites": [["K", "2c", "1/3", "2/3", 0.25], ["Tl", "2b", 0, 0, 0], ["Re", "2d", "2/3", "1/3", 0.25], ["F", "12i", 0.079, 0.4144, 0.6344]], "relaxed_in": "r²SCAN", "starting_structure": "a calculated one from the Alexandria database"}, "values": {"anisotropy_constant_MJ_per_m3": 8.32, "anisotropy_energy_meV_per_magnetic_atom": 8.8, "easy_axis": "c", "direction_is_clear_of_the_known_error": true, "anisotropy_field_T": 100, "magnetic_hardness_parameter": 15.67, "bound_on_the_energy_product_kJ_per_m3": 8, "spin_magnetisation_T": 0.21}, "ground_state": {"method": "r²SCAN", "program": "dft", "energy_above_hull_meV_per_atom": 38, "magnetic_order": "ferromagnetic", "kind_of_order_is_decided_in_this_method": false}, "notes_on_the_results": {"notes": ["The anisotropy is from self-consistent runs with spin–orbit coupling, since second variation fails for it. In r²SCAN, without the coupling, the spin moments within atomic spheres are Re 1.48, F 0.07 μB. Without spin–orbit coupling, and on a rough k-mesh, the gap is about 2.3 eV. With the coupling, the narrowest in the self-consistent runs is 2.05 eV.", "The easy axis is c. Spins at right angles to it, along [1 −1 0], cost 8.80 meV per magnetic atom more, so K = 8.32 MJ/m³.", "No orbital moments are given, since they come from second variation, which fails for this crystal.", "The remaining notes are on the crystal's structure and ground state.", "The magnetic order is undecided, since the lowest states are too close to rank with confidence.", "The gap depends on the order: in r²SCAN and on the same k-points, another state, with opposed spins and no net moment, has a gap that is 0.21 eV wider.", "Without a U, the gap in r²SCAN of a compound with moments on an open d shell can be several times too narrow."]}, "run_times": {"this_property": ["r²SCAN single point with force-theorem magnetic anisotropy, stopped by an error (18 atoms, 24 k-points, spin-polarised): 26 s on 16 vCPUs (Intel Xeon).", "r²SCAN single point (18 atoms, 24 k-points, spin-polarised): 37 s on 4 vCPUs (Intel Xeon).", "pymatgen, Ewald sums of magnetic dipoles: 1 s on 4 vCPUs (Intel Xeon).", "r²SCAN+SOC single point, 2 runs (18 atoms, 24 k-points): 5.5 to 7.5 min each on 4 vCPUs (Intel Xeon).", "r²SCAN+SOC single point, 2 runs (18 atoms, 81 k-points): 91 s to 2.7 min each on 16 vCPUs (Intel Xeon).", "Together these used 2.1 vCPU-hours."]}}